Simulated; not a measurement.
{"formula": "HfTiPd2", "space_group": "P2_1/m", "property": "magnetic ground state among collinear orders", "method": {"name": "r²SCAN", "program": "dft", "known_error": "On metals with no moment on V to Ni or in an f shell in our tests, it told rightly whether a magnet has a net moment or is an antiferromagnet in 4 of 7, gave moments to 7 of 18 that have no magnetic order, and made weak magnets' moments several times too large. Its competing phases and elements may have used any of our builds. Put on one zero, their energies agreed within 0.13 meV per atom in nine of ten, but about one magnetic run in fifty ended in another state."}, "notes": ["The moments are spins alone, and a site's is that within a sphere whose radius is about 0.4 of its atom's shortest bond.", "The values with spin–orbit coupling rest on a further run, with no atom moved and the spins started along c. All the others leave it out.", "r²SCAN can give a metal moments that are too large, or that the real one lacks, and can choose the wrong order."], "caution": "Some of these results are doubtful; see the notes after them.", "values": {"magnetic_order": "antiferromagnetic", "kind_of_order_is_decided_in_this_method": true, "net_moment_μB_per_formula_unit": 0.0, "site_moments_μB": {"Hf": [0.06, -0.06, 0.02, -0.02], "Ti": [0.73, -0.73]}, "with_spin_orbit": {"sizes_of_spin_moments_μB": {"Ti": 0.73}}, "without_it_on_the_same_k_points": {"sizes_of_spin_moments_μB": {"Ti": 0.73}}, "list_of_orders_from_another_structure_or_filling": [{"order": "spins opposed in half of the Ti–Ti pairs at 4.33 Å, all at 4.65 Å and all at 4.98 Å", "energy_meV_per_magnetic_atom": -43}, {"order": "the ground state's order (spins opposed in half of the Ti–Ti pairs at 4.33 Å, half at 4.65 Å and all at 4.98 Å)", "energy_meV_per_magnetic_atom": -38}, {"order": "spins opposed in half of the Ti–Ti pairs at 4.33 Å, none at 4.65 Å and none at 4.98 Å", "energy_meV_per_magnetic_atom": -37}, {"order": "spins opposed in half of the Ti–Ti pairs at 4.33 Å, all at 4.65 Å and half at 4.98 Å", "energy_meV_per_magnetic_atom": -37}, {"order": "spins opposed in all of the Ti–Ti pairs at 4.33 Å, none at 4.65 Å and all at 4.98 Å", "energy_meV_per_magnetic_atom": -6.7}, {"order": "parallel spins", "energy_meV_per_magnetic_atom": 0}]}, "structure": {"cell": {"a": 4.995, "b": 4.662, "c": 5.772, "beta": 93.74}, "sites": [["Hf", "2e", 0.1991, 0.25, 0.2268], ["Ti", "2e", 0.2135, 0.25, 0.7232], ["Pd", "2e", 0.6824, 0.25, 0.0088], ["Pd", "2e", 0.6873, 0.25, 0.5059]], "relaxed_in": "r²SCAN", "starting_structure": "a calculated one from the Alexandria database"}, "ground_state": {"method": "r²SCAN", "program": "dft", "energy_above_hull_meV_per_atom": 61}, "notes_on_the_results": {"notes": ["By their coarse meshes of k-points, the list's energies can be several meV off.", "The runs in the list of orders had another structure, spin state or filling of the orbitals than the ground state, so their energies don't measure the coupling of its spins.", "The crystal's relaxation began in space group Pmmn with 8 atoms in the primitive cell, and didn't keep that symmetry.", "Spins are opposed in 1/4 of the Ti–Ti pairs at 3.99 Å and in 3/4 at 4.60 Å.", "This is the lowest state found from 13 collinear starts. The list's distances and energies, per Ti, are from rougher runs with fewer k-points, on the structure to which parallel spins first relaxed. With the two compared states relaxed and with the full k-points, this state lies 34 meV per Ti below parallel spins. The order that is lowest in the list ends 4.9 meV per Ti above this one. The list leaves out further states, from −37 up.", "Parallel spins gain 21 meV per Ti by a distortion that changes the crystal's symmetry, to which an opposed order led, and the comparison allows for that."]}}